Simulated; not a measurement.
{"material": "Bi on AlSb(001)", "family": "semiconductors under one contact", "design": {"semiconductor": "AlSb", "face": "(001)", "contact": "Bi"}, "name": "Bi on AlSb(001)", "semiconductor": "AlSb", "semiconductor_face": "(001)", "contact": "Bi", "contact_structure": "arsenic type", "contact_space_group": "R-3m", "spin": "none, so any magnetic order is left out", "terminating_element": null, "segregated_element": null, "method": "Periodic cells of alternating semiconductor and contact, each with two interfaces and its own orientation of the contact, which takes the strain. The learned potential PET-MAD chose each cell's endings and arrangement. Our DFT code then relaxed all but the semiconductor's middle in r²SCAN (PAW, 480 eV). A barrier joins r²SCAN's Fermi level to the bulk's HSE06 band edges through the electrostatic potential in that middle, with spin–orbit coupling in the valence edge. It and the interface energy are means of the cell's two interfaces. The interface energy is against the bulk semiconductor and the strained contact, whose strain energy is the learned potential's, at the chemical potentials given, which are in the middle of any range that is left free, and against the pure element for any added atoms. That with no reservoir has each cell at the potentials that favour it least, of those that the two crystals allow. A relaxation has settled once its forces are under 0.12 eV/Å and the next step promises under 0.03 eV, or once they are under 0.35 eV/Å and two steps have gained under 0.03 eV.", "check_against_measurements": {"summary": "The calculated electron barriers were compared with 84 published values, for cleanly laid metals and a few silicides on 16 semiconductors, and their difference between two semiconductors under one contact was 0.42 eV off (root mean square), or 0.38 eV without two partly finished cases. Diamond, SiC, GaN and ZnO were then set aside, as their barriers had been 0.6 to 1.2 eV off in separate checks of changing the contact, and on the other eleven it was 0.30 eV off, against 0.58 eV for predicting none, with barriers that were 0.16 eV too low on average, and nearly 0.4 eV on ZnS, ZnTe and CdTe. The difference between two contacts on one III–V crystal was worse than predicting none, and so was that between two nitrides or other such compounds on Si or Ge. On Ge, counting a later comparison, six of the seven contacts that were calculated under 0.35 eV measure 0.49 to 0.60. The ordered alloys, InAs, GaSb, AlSb, AlP, BP, BAs, BeTe, CdSe, the polar faces of CdS, compound contacts on any of these but Si and Ge, hole barriers, interface energies and the effect of changing the face are unchecked.", "properties": {"electron barrier": {"bar": "missed, with an error in a change of 0.42 eV, against a bar of 0.40 and 1.50 for predicting no change, once two partly finished cases are counted", "least_change_taken_as_resolved": "0.45 eV"}}, "failed": {"a barrier's change between two contacts on one III–V crystal": "an error in a change of 0.22 eV, against a bar of 0.40 and 0.17 for predicting no change", "a barrier's change between two nitrides or other such compounds on Si or Ge": "an error in a change of 0.36 eV, against a bar of 0.40 and 0.26 for predicting no change"}}, "notes": ["with one cell, the barrier is that of the arrangement found, and another search could give a different one", "every interface is clean and at 0 K; the search lets the outer 3 to 4 Å of each crystal mix, which for a reactive metal can take up most or all of the contact, as that may be only 11 Å thick", "the search is short and can miss the lowest arrangement, and the barriers have no image lowering or band bending", "the k-mesh is shifted to leave out the zone's centre, so states at a band's very edge aren't sampled; a negative barrier means that the Fermi level lies in the band, and its size is rough", "VASP supplied the band edges' small steps from the k-mesh to the true extrema, and the spin–orbit shift"], "electron_barrier_eV": 0.94, "hole_barrier_eV": 0.63, "hse06_band_gap_eV": 1.57, "interface_energy_J_per_m2": 0.54, "interface_energy_with_no_reservoir_J_per_m2": 0.54, "values_are": "means over the cells", "cells_without_a_result": 0, "barrier_standard_error_eV": 0.24, "barrier_standard_error_is": "from the difference between a cell's two interfaces", "chemical_potentials_against_the_elements_eV": {"Al": -0.27, "Sb": -0.27, "Bi": 0.0}, "cells": [{"contact_face": "(10-11)", "contact_strains_percent": [0.7, -3.5], "area_angstrom2": 76.4, "formula": "Al36Bi32Sb36", "electron_barrier_eV": 0.94, "hole_barrier_eV": 0.63, "interface_energy_J_per_m2": 0.54, "rough_electron_barriers_at_the_semiconductors_upper_and_lower_faces_from_the_field_in_its_middle_eV": [1.18, 0.7], "k_mesh": [4, 4, 1], "largest_force_eV_per_angstrom": 0.107, "relaxation_settled": true, "thickest_mixed_layer_angstrom": 0.0, "contact_atoms": 32, "contact_atoms_over_3.6_angstrom_from_the_semiconductors": 24, "structure_from_the_learned_potential": {"lattice_angstrom": [[8.74, 0.0, 0.0], [0.0, 8.74, 0.0], [1.397, 2.154, 43.794]], "species": ["Bi", "Bi", "Bi", "Bi", "Bi", "Bi", "Bi", "Bi", "Sb", "Sb", "Sb", "Sb", "Al", "Al", "Al", "Al", "Sb", "Sb", "Sb", "Sb", "Al", "Al", "Al", "Al", "Sb", "Sb", "Sb", "Sb", "Al", "Al", "Al", "Al", "Sb", "Sb", "Sb", "Sb", "Al", "Al", "Al", "Al", "Sb", "Sb", "Sb", "Sb", "Al", "Al", "Al", "Al", "Sb", "Sb", "Sb", "Sb", "Al", "Al", "Al", "Al", "Sb", "Sb", "Sb", "Sb", "Al", "Al", "Al", "Al", "Sb", "Sb", "Sb", "Sb", "Al", "Al", "Al", "Al", "Sb", "Sb", "Sb", "Sb", "Al", "Al", "Al", "Al", "Bi", "Bi", "Bi", "Bi", "Bi", "Bi", "Bi", "Bi", "Bi", "Bi", "Bi", "Bi", "Bi", "Bi", "Bi", "Bi", "Bi", "Bi", "Bi", "Bi", "Bi", "Bi", "Bi", "Bi"], "cartesian_positions_angstrom": [[6.049, 6.58, -17.259], [6.037, 2.201, -17.266], [1.357, 4.39, -17.303], [2.059, 0.018, -16.849], [3.471, 2.47, -15.643], [3.486, 6.315, -15.638], [7.982, 4.369, -15.123], [8.278, 8.749, -15.08], [0.071, 2.204, -13.183], [0.077, 6.55, -13.192], [4.454, 1.456, -13.006], [4.456, 7.301, -12.997], [2.263, 2.076, -11.588], [6.661, 2.1, -11.582], [2.262, 6.669, -11.587], [6.671, 6.643, -11.587], [2.235, 4.372, -10.18], [6.518, 4.373, -10.158], [6.601, 8.74, -9.938], [2.082, 8.743, -9.935], [0.006, 4.372, -8.612], [4.369, 4.373, -8.532], [4.342, 8.742, -8.481], [8.714, 8.741, -8.34], [4.37, 6.545, -6.969], [4.37, 2.199, -6.97], [0.002, 6.49, -6.953], [0.002, 2.253, -6.954], [6.555, 2.185, -5.408], [6.555, 6.555, -5.408], [2.185, 2.185, -5.408], [2.185, 6.555, -5.408], [6.555, 4.37, -3.863], [6.555, 0.0, -3.863], [2.185, 4.37, -3.863], [2.185, 0.0, -3.863], [0.0, 0.0, -2.318], [0.0, 4.37, -2.318], [4.37, 0.0, -2.318], [4.37, 4.37, -2.318], [0.0, 2.185, -0.772], [0.0, 6.555, -0.772], [4.37, 2.185, -0.772], [4.37, 6.555, -0.772], [2.185, 6.555, 0.772], [2.185, 2.185, 0.772], [6.555, 6.555, 0.772], [6.555, 2.185, 0.772], [2.185, 0.0, 2.318], [2.185, 4.37, 2.318], [6.555, 0.0, 2.318], [6.555, 4.37, 2.318], [4.37, 4.37, 3.863], [4.37, 0.0, 3.863], [0.0, 4.37, 3.863], [0.0, 0.0, 3.863], [4.37, 6.555, 5.408], [4.37, 2.185, 5.408], [0.0, 6.555, 5.408], [0.0, 2.185, 5.408], [6.557, 2.212, 6.945], [6.557, 6.523, 6.945], [2.181, 2.166, 6.965], [2.181, 6.575, 6.966], [6.58, 8.738, 8.417], [2.169, 4.37, 8.503], [6.562, 4.368, 8.543], [2.182, 0.001, 8.545], [4.445, -0.002, 9.991], [8.685, 8.738, 10.045], [4.339, 4.364, 10.056], [0.02, 4.365, 10.099], [4.394, 6.57, 11.563], [4.382, 2.161, 11.569], [8.68, 6.564, 11.634], [8.67, 2.169, 11.637], [2.186, 7.433, 12.794], [2.172, 1.305, 12.808], [6.496, 6.591, 13.217], [6.486, 2.16, 13.221], [6.882, 4.382, 14.85], [6.779, 0.007, 14.933], [2.638, 2.267, 15.394], [2.645, 6.522, 15.41], [4.276, 0.024, 16.662], [4.506, 4.409, 16.703], [0.117, 2.177, 17.036], [0.114, 6.56, 17.061], [1.101, 4.366, 18.943], [5.743, 6.565, 18.976], [1.139, 0.008, 18.941], [5.801, 2.179, 19.032], [7.283, 4.378, 20.6], [3.308, 6.537, 20.8], [7.359, 0.02, 20.644], [3.321, 2.187, 20.829], [8.962, 6.55, 22.844], [4.247, -0.009, 22.746], [8.689, 2.169, 22.732], [4.26, 4.368, 22.765], [6.478, 6.546, 24.634], [1.67, 0.046, 24.41], [6.338, 2.164, 24.633], [1.691, 4.332, 24.438]]}, "structure_relaxed_in_r2scan": {"lattice_angstrom": [[8.74, 0.0, 0.0], [0.0, 8.74, 0.0], [1.364, 2.141, 43.909]], "species": ["Bi", "Bi", "Bi", "Bi", "Bi", "Bi", "Bi", "Bi", "Sb", "Sb", "Sb", "Sb", "Al", "Al", "Al", "Al", "Sb", "Sb", "Sb", "Sb", "Al", "Al", "Al", "Al", "Sb", "Sb", "Sb", "Sb", "Al", "Al", "Al", "Al", "Sb", "Sb", "Sb", "Sb", "Al", "Al", "Al", "Al", "Sb", "Sb", "Sb", "Sb", "Al", "Al", "Al", "Al", "Sb", "Sb", "Sb", "Sb", "Al", "Al", "Al", "Al", "Sb", "Sb", "Sb", "Sb", "Al", "Al", "Al", "Al", "Sb", "Sb", "Sb", "Sb", "Al", "Al", "Al", "Al", "Sb", "Sb", "Sb", "Sb", "Al", "Al", "Al", "Al", "Bi", "Bi", "Bi", "Bi", "Bi", "Bi", "Bi", "Bi", "Bi", "Bi", "Bi", "Bi", "Bi", "Bi", "Bi", "Bi", "Bi", "Bi", "Bi", "Bi", "Bi", "Bi", "Bi", "Bi"], "cartesian_positions_angstrom": [[6.042, 6.61, -17.229], [6.018, 2.171, -17.244], [1.316, 4.389, -17.421], [1.978, 0.019, -16.832], [3.428, 2.478, -15.691], [3.44, 6.314, -15.693], [7.893, 4.378, -15.345], [8.254, 8.752, -14.994], [0.074, 2.269, -13.195], [0.072, 6.489, -13.205], [4.449, 1.441, -13.001], [4.447, 7.31, -12.993], [2.245, 2.072, -11.587], [6.671, 2.105, -11.59], [2.24, 6.674, -11.587], [6.674, 6.639, -11.592], [2.244, 4.373, -10.166], [6.532, 4.373, -10.146], [6.626, 8.742, -9.948], [2.117, 8.743, -9.925], [0.017, 4.371, -8.612], [4.379, 4.373, -8.535], [4.374, 8.741, -8.489], [8.735, 8.742, -8.354], [4.373, 6.546, -6.963], [4.373, 2.198, -6.964], [0.002, 6.494, -6.949], [0.002, 2.248, -6.949], [6.555, 2.185, -5.408], [6.555, 6.555, -5.408], [2.185, 2.185, -5.408], [2.185, 6.555, -5.408], [6.555, 4.37, -3.863], [6.555, 0.0, -3.863], [2.185, 4.37, -3.863], [2.185, 0.0, -3.863], [0.0, 0.0, -2.318], [0.0, 4.37, -2.318], [4.37, 0.0, -2.318], [4.37, 4.37, -2.318], [0.0, 2.185, -0.772], [0.0, 6.555, -0.772], [4.37, 2.185, -0.772], [4.37, 6.555, -0.772], [2.185, 6.555, 0.772], [2.185, 2.185, 0.772], [6.555, 6.555, 0.772], [6.555, 2.185, 0.772], [2.185, 0.0, 2.318], [2.185, 4.37, 2.318], [6.555, 0.0, 2.318], [6.555, 4.37, 2.318], [4.37, 4.37, 3.863], [4.37, 0.0, 3.863], [0.0, 4.37, 3.863], [0.0, 0.0, 3.863], [4.37, 6.555, 5.408], [4.37, 2.185, 5.408], [0.0, 6.555, 5.408], [0.0, 2.185, 5.408], [6.558, 2.212, 6.947], [6.558, 6.527, 6.947], [2.182, 2.172, 6.972], [2.182, 6.568, 6.972], [6.576, 8.739, 8.416], [2.173, 4.37, 8.506], [6.56, 4.369, 8.533], [2.18, -0.0, 8.543], [4.451, -0.002, 10.0], [8.677, 8.739, 10.052], [4.348, 4.367, 10.06], [0.015, 4.37, 10.094], [4.398, 6.571, 11.57], [4.391, 2.164, 11.572], [8.679, 6.563, 11.632], [8.678, 2.178, 11.631], [2.179, 7.432, 12.804], [2.173, 1.298, 12.809], [6.502, 6.592, 13.229], [6.499, 2.162, 13.226], [6.91, 4.379, 14.874], [6.794, 0.01, 14.934], [2.639, 2.308, 15.361], [2.666, 6.499, 15.385], [4.26, 0.047, 16.618], [4.529, 4.403, 16.74], [0.16, 2.164, 17.05], [0.179, 6.566, 17.067], [1.153, 4.361, 18.951], [5.678, 6.576, 18.962], [1.205, 0.012, 18.975], [5.735, 2.178, 19.05], [7.308, 4.405, 20.544], [3.307, 6.522, 20.813], [7.391, 0.003, 20.588], [3.318, 2.182, 20.896], [8.87, 6.561, 22.899], [4.249, -0.028, 22.805], [8.615, 2.174, 22.684], [4.251, 4.375, 22.839], [6.464, 6.541, 24.78], [1.653, 0.075, 24.388], [6.323, 2.147, 24.604], [1.646, 4.314, 24.395]]}}], "run_times": ["structure search with the learned potential PET-MAD (104 atoms): 352 s on 16 vCPUs (Intel Xeon).", "r²SCAN relaxation in our DFT code (104 atoms): 90 s on 16 vCPUs (AMD EPYC).", "r²SCAN single point in our DFT code (104 atoms): 516 s on 16 vCPUs (AMD EPYC)."]}